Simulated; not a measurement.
{"formula": "Ta2CoP", "space_group": "Amm2", "property": "Bader charges", "method": {"name": "r²SCAN, with Bader's analysis of the density", "program": "our DFT code", "known_error": "In our tests on over 100 crystals, our DFT code's and VASP's mean charges of an element differed by 0.01 e in the median, and by about 0.3 e at most, in perchlorates, where our DFT code's match a calculation with all the electrons."}, "notes": ["A Bader charge is not an oxidation state: in a salt it's usually smaller, and in an alloy it also counts how the atoms share the space.", "Our own script averages the atoms' charges, and gives any maximum of the density on a bond between two like atoms of a non-metal or metalloid to those atoms.", "Electrons between the atoms, as in an electride, count as an atom's unless the density has a maximum there.", "The values leave out spin–orbit coupling.", "The remaining notes are on the crystal's structure and ground state.", "r²SCAN puts the magnetic metals Cr, Fe and Co too low in energy beside many of their compounds, so one that has been made can seem unstable, most of all where that element is among its competing phases."], "caution": "The crystal's structure or ground state is in some doubt; see the notes after the results.", "values": {"mean_charges_e": {"Ta": 1.16, "Co": -0.85, "P": -1.48}, "mean_basin_volumes_Å3": {"Ta": 14.1, "Co": 12.7, "P": 16.0}}, "structure": {"cell": {"a": 3.479, "b": 3.461, "c": 9.438}, "sites": [["Ta", "2a", 0, 0, 0], ["Ta", "2b", 0.5, 0, 0.3076], ["Co", "2a", 0, 0, 0.7255], ["P", "2b", 0.5, 0, 0.5847]], "relaxed_in": "r²SCAN", "starting_structure": "a calculated one from the Alexandria database"}, "ground_state": {"method": "r²SCAN", "program": "our DFT code", "energy_above_hull_meV_per_atom": 92, "magnetic_order": "antiferromagnetic"}, "notes_on_the_results": {"notes": ["The remaining notes are on the crystal's structure and ground state.", "Another structure of this formula, one from OQMD in space group P2_1/m, lies 70 meV per atom below the crystal.", "DFT often gives a metal weak moments that the real one lacks, so this one's may not be real."]}, "run_times": {"this_property": ["Our DFT code, r²SCAN single point with Bader charges (8 atoms, 1,920 k-points, spin-polarised): 68 s on 16 vCPUs (Intel Xeon)."]}}